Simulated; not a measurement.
{"formula": "TeO2", "space_group": "Fdd2", "property": "point defect", "of": {"defect": "Al on Te's site"}, "method": {"name": "r²SCAN supercell at one k-point, searched from several starting structures in PBEsol, corrected for its size, and set against HSE06's band edges", "program": "VASP 6.6.1, with our DFT code for the band edges and the permittivity, and pydefect 0.10.1 for the correction", "known_error": "Twenty-four acceptors' levels were 0.26 eV from measured ones on average, and mostly too deep; formation energies were 0.5 eV off for Schottky and Frenkel pairs, nearly all in halides, and a like calculation of neutral oxygen vacancies was 0.8 eV off."}, "notes": ["Charges from −1 to −3 were calculated, in a supercell of 54 atoms whose images lie 10.0 Å apart. There, at one mean-value k-point, away from Γ, VASP relaxed ten defect structures with PBEsol, and then, with r²SCAN, the best at each charge that the defect held. A relaxation stops, often at its first step in the second functional, once it is predicted to gain under 4 meV more in the first or 8 meV in the second, and that gain is counted. One that runs out of steps may have up to 50 meV left. The size correction (after Kumagai and Oba) uses a static permittivity of 5 to 28 by axis.", "The remaining notes are on the crystal's structure and ground state.", "The gap in r²SCAN is typically 20 to 30% too narrow, by our tests."], "caution": "Some of these results are doubtful; see the notes after them.", "values": {"host_band_gap_eV": 4.4, "stable_charges": [-1, -3], "further_charges_may_be_stable": true, "transition_levels": [{"charges": "-1/-3", "above_valence_band_eV": 3.43, "below_conduction_band_eV": 0.97}], "formation_energy_with_fermi_level_at_valence_band_top_eV": {"-1": 3.33, "-2": 7.23, "-3": 10.19}, "formation_energy_with_fermi_level_in_mid_gap_eV": 1.13, "growth_for_these_energies": {"favours_the_defect": "most", "chemical_potentials_from_elements_at_0_K_eV": {"Al": -6.02, "Te": 0.0}, "in_equilibrium_with": ["solid Al₂TeO₆ (structure by analogy)"]}, "capture_of_a_carrier": {"charge_before": -3, "captures": "hole", "zero_phonon_line_eV": 2.95, "relaxation_energy_eV": 0.96, "mean_phonon_energy_meV": 44, "huang_rhys_factor": 21.8, "classical_barrier_to_nonradiative_capture_eV": 1.04, "emission_peak_if_radiative_eV": 2.0, "emission_width_at_300_K_eV": 0.58}}, "structure": {"cell": {"a": 8.207, "b": 10.389, "c": 4.496}, "sites": [["Te", "8a", 0, 0, 0], ["O", "16b", 0.1015, 0.1879, 0.9641]], "relaxed_in": "r²SCAN", "starting_structure": "a calculated one from the Alexandria database"}, "ground_state": {"method": "r²SCAN", "program": "our DFT code", "energy_above_hull_meV_per_atom": 15, "magnetic_order": "none"}, "notes_on_the_results": {"notes": ["Aligned by the mean electrostatic potential, HSE06's valence-band top lies 0.55 eV below r²SCAN's, and its conduction-band bottom 0.31 eV above r²SCAN's, whose gap is 3.54 eV with the supercell's settings. These values leave out spin–orbit coupling, which narrows the ground state's gap by 0.04 eV. Unless it is said below, a deep level stays put while those edges move, so its depth changes by that edge's shift.", "The level (−1/−3) takes more than one electron at once (negative U), and there the charge −2 lies 0.48 eV higher. It isn't known whether the defect can turn positive.", "At a charge of −3, it has 4 O at 1.74 to 1.77 Å, where Te had 4 O at 1.89 to 2.13 Å, and lies 0.6 Å off the site, and one O atom has moved 1.7 Å off its site. At a charge of −1, it has 4 O at 1.74 to 1.79 Å, where Te had 4 O at 1.89 to 2.13 Å, and lies 0.5 Å off the site.", "At a charge of −3 the defect can capture a hole from the valence-band top, which frees 2.95 eV. The atoms then move, by 5.7 amu^½ Å in mass-weighted distance, and give 0.96 eV to phonons, so the emission peaks at 2.00 eV. Of that relaxation, 0.26 eV is the correction for the cell's size, mostly for the ions' polarisation beyond it. The motion and its forces are only those within the cell. By the forces that set off that motion, the phonons' mean energy is 44 meV, and so the Huang–Rhys factor is 22. That makes the band 0.48 eV wide at half its height in the cold, and 0.58 eV at 300 K. The two states' parabolas cross 1.0 eV up, which is the classical barrier to capture without light. Any error in HSE06's gap passes into these energies. This capture is at the level (−2/−3), 2.95 eV above the valence-band top and 1.45 eV below the conduction-band bottom. That isn't among the levels above, since the state at a charge of −2 misses being stable by 0.48 eV where it comes nearest. In that state, with one unpaired electron and 73% of the atoms' spin on one Te and one O, it has 4 O at 1.73 to 1.77 Å, where Te had 4 O at 1.89 to 2.13 Å, and lies 0.6 Å off the site, and one O atom has moved 1.3 Å towards the defect's site. Stiff modes rule the phonons' mean energy, so the Huang–Rhys factor is a lower bound. The hole is taken from its band's edge, though by this method it first traps itself in this crystal, by 0.46 eV, which would lower the zero-phonon line by as much. In our tests in GaN, this method's emission peaks were 0.15 to 0.9 eV too low.", "These further numbers aren't settled. With a calculated band mass of 1.7 free-electron masses, a hydrogen-like model would bind the hole at a charge of 0 by roughly 0.13 eV.", "No charge more positive than −1 was calculated. The defect may rearrange again to take more carriers, so which of those are stable isn't known.", "These numbers aren't settled, and are only for information. With the Fermi level at the valence-band top, the formation energy came out at 3.20 eV or less at a charge of 0. A bound isn't a run's energy, but that of the next charge with a weakly bound carrier added.", "O₂ is taken as no richer than at 1000 K and 1 bar, and all else is at 0 K. With the Fermi level less than 1.07 eV below the conduction-band bottom its energy is below zero, so it would form until it had pushed the Fermi level back.", "Only the nearest neighbours are listed, so longer bonds may be left out. HSE06 often makes so wide a gap too narrow, by a few tenths of an eV or, in the widest, by over 2 eV, so levels may lie further from one edge or both than is given, and one just inside the true gap may be missed. The edges' error also passes into the formation energies of charged states, and of those with a shallow or localised carrier.", "The remaining notes are on the crystal's structure and ground state.", "The crystal lies 15 meV per atom above another structure of this formula, a measured one (COD 1520934) in space group P2_12_12_1.", "Another structure of this formula, a measured one (COD 1530871) in space group P4_32_12, lies 14 meV per atom below the crystal."]}, "run_times": {"this_property": ["Our DFT code, r²SCAN single point (6 atoms, 5×5×5 k-mesh): 5 s on 4 vCPUs (AMD EPYC).", "Our DFT code, HSE06 single point with band energies (6 atoms, 75 k-points, bands at 3 k-points): 23 s on 16 vCPUs (AMD EPYC).", "Our DFT code, r²SCAN single point with band energies (6 atoms, 7×7×7 k-mesh, bands at 4 k-points): 8 s on 4 vCPUs (AMD EPYC).", "Our DFT code, r²SCAN DFPT Γ-point phonons, permittivity and Born charges with their ground state (6 atoms, 5×5×5 k-mesh, further k-points of its own for the field's response): 11 s on 16 vCPUs (AMD EPYC).", "pydefect, finite-size charge corrections, 15 runs: 2 to 3 s each on 4 vCPUs, summing to 32 s.", "Its runs, timed or not, include those on the perfect crystal, and any on an element, but not those behind its hull of competing phases."]}}